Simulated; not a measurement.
{"formula": "V2Ni9Sn", "space_group": "P4/mmm", "property": "orbital make-up of the electronic states", "method": {"name": "r²SCAN, with Löwdin's projections of the states", "program": "our DFT code", "known_error": "In our tests on 61 crystals, our DFT code and VASP agreed within 0.05 eV on a centre and 1 point on a share nine times in ten, but another choice of orbitals often changes a share by 10 to 60% of itself, and typically moves a centre by 0.1 eV, or by 0.3 for an early metal's d and 0.7 for a metal's p."}, "notes": ["Our DFT code projects the states on free atoms' orbitals, made orthogonal by Löwdin's method, and our own script averages over energy, so counts and shares are approximate.", "A shell's centre is the mean energy of the middle 80% of its filled states, over all its element's atoms, and its marks are the means around their 10% and 90% points. Its count includes its share of the bonds, so a formally empty shell has one too.", "Energies are from the Fermi level, and states are counted down to −12 eV, or −17 for V 3d, Sn 5s and Sn 5p. A shell may have gaps between its marks, so its centre is a mean and needn't be a level. Weight in a distant band can pull a mark far out, and the centre too.", "Densities of states are of both spins, and are converged to about 5%, except beside narrow peaks and in dips. Those at the Fermi level are averaged over about 0.1 eV, so beside a steep edge they take in its tail.", "The rest of the states lies in shells that aren't named, such as most elements' outer s, or in no orbital, as between the atoms. Most metals' empty p shells aren't projected on, so their neighbours' counts and shares take in part of that weight.", "These states are calculated without spin–orbit coupling, which would split Sn 5p.", "The remaining notes are on the crystal's structure and ground state.", "r²SCAN can give a metal moments that are too large, or that the real one lacks, and can choose the wrong order."], "caution": "The crystal's structure or ground state is in some doubt; see the notes after the results.", "structure": {"cell": {"a": 3.58, "c": 10.734}, "sites": [["V", "2g", 0, 0, 0.3362], ["Ni", "1c", 0.5, 0.5, 0], ["Ni", "2e", 0, 0.5, 0.5], ["Ni", "2h", 0.5, 0.5, 0.3404], ["Ni", "4i", 0, 0.5, 0.1819], ["Sn", "1a", 0, 0, 0]], "relaxed_in": "r²SCAN", "starting_structure": "a calculated one from the Alexandria database"}, "values": {"filled_shells": {"V 3d": {"electrons_per_atom": 3.9, "centre_eV": -2.94, "lower_mark_eV": -4.9, "upper_mark_eV": -0.7}, "Ni 3d": {"electrons_per_atom": 8.9, "centre_eV": -2.42, "lower_mark_eV": -4.2, "upper_mark_eV": -1.0}, "Sn 5s": {"electrons_per_atom": 1.4, "centre_eV": -8.94, "lower_mark_eV": -11.2, "upper_mark_eV": -3.6}, "Sn 5p": {"electrons_per_atom": 3.1, "centre_eV": -4.8, "lower_mark_eV": -7.6, "upper_mark_eV": -1.6}}, "states_at_the_fermi_level_per_eV_per_atom": 0.7, "mean_states_per_eV_per_atom_in_ranges_from_the_fermi_level": {"−1.5 to 0 eV": 1.12, "−0.3 to 0 eV": 0.52, "0 to 0.3 eV": 1.11, "0 to 1.5 eV": 1.0}, "shares_at_the_fermi_level_percent": {"Ni 3d": 48, "V 3d": 41, "Sn 5p": 5, "the rest": 6}, "states_at_the_fermi_level_per_eV_per_atom_of_its_element": {"V 3d": 1.71, "Ni 3d": 0.45, "Sn 5s": 0.013, "Sn 5p": 0.4}}, "ground_state": {"method": "r²SCAN", "program": "our DFT code", "energy_above_hull_meV_per_atom": 34, "magnetic_order": "ferromagnetic", "kind_of_order_is_decided_in_this_method": false}, "notes_on_the_results": {"notes": ["Within 1.5 eV of the Fermi level the density of states, per eV and atom and averaged over about 0.1 eV, is highest (2.37) at the lower end of that range. Within 1.5 eV of the Fermi level it is lowest (0.38) at −0.35 eV.", "The remaining notes are on the crystal's structure and ground state.", "The magnetic order is undecided, since the lowest states are too close to rank with confidence."]}, "run_times": {"this_property": ["Our DFT code, r²SCAN single point with density of states (12 atoms, 400 k-points, 1,944-point k-mesh for the density of states, spin-polarised): 85 s on 16 vCPUs (Intel Xeon)."]}}